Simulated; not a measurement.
{"formula": "RbU2O5F", "space_group": "P4/mmm", "property": "orbital make-up of the electronic states", "method": {"name": "r²SCAN+U (U = 1 eV on uranium), with Löwdin's projections of the states", "program": "dft", "known_error": "We haven't tested it with a U on an f shell, and without a U another choice of orbitals often changes a share by 10 to 60% of itself, and typically moves a centre by 0.1 eV, or by 0.3 for an early metal's d and 0.7 for a metal's p."}, "notes": ["The DFT code projects the states on free atoms' orbitals, made orthogonal by Löwdin's method, and our own script averages over energy, so counts and shares are approximate.", "A shell's centre is the mean energy of the middle 80% of its filled states, over all its element's atoms, and its marks are the means around their 10% and 90% points. Its count includes its share of the bonds, so a formally empty shell has one too.", "What a shell has below the lowest energy that is counted, as in the 2s bands of N, O and F, is left out, so its count can be short.", "Energies are from the valence-band top, and states are counted down to −12 eV, or −17 for Rb 4p. A shell may have gaps between its marks, so its centre is a mean and needn't be a level. Weight in a distant band can pull a mark far out, and the centre too.", "The U lowers the filled states of the shell that it acts on and raises the empty ones, so these figures depend on its size.", "In reality the 5f states of U are much changed by spin–orbit coupling and by correlation, which are left out, so their figures are only a rough guide.", "The shares of the highest filled and the lowest empty state are means over any states that are degenerate with them. Those within 0.3 eV can differ, since a flatter band nearby can outweigh that state.", "The rest of the states lies in shells that aren't named, such as most elements' outer s, or in no orbital, as between the atoms. Most metals' empty p shells aren't projected on, so their neighbours' counts and shares take in part of that weight.", "The d shell of U is wide enough to take in part of the neighbours' states, so its weight in the filled states can be too high.", "These states are calculated without spin–orbit coupling, which would split Rb 4p.", "The remaining notes are on the crystal's structure and ground state.", "The ground state's moments on uranium are the spins alone, without the orbital moments that spin–orbit coupling brings. The real moments on uranium, and their order, may be quite different, or they may vanish.", "In our tests on UO₂, CeO₂ and CeF₃, the gap in r²SCAN+U was about 1 to 3 eV too narrow (against the measured gaps in Chen and Kaltsoyannis, J. Phys. Chem. C 126, 11426, 2022; Lukens et al., Chemical Science, 2023; and Itoh et al., Journal of Luminescence, 2009).", "With spin–orbit coupling a gap in r²SCAN+U is usually too narrow, so it needn't be nearer the real one than the gap without.", "r²SCAN+U can choose the wrong magnetic order, or give one to a crystal that really has none."], "caution": "The crystal's structure or ground state is in some doubt; see the notes after the results.", "structure": {"cell": {"a": 4.244, "c": 8.922}, "sites": [["Rb", "1a", 0, 0, 0], ["U", "2h", 0.5, 0.5, 0.2435], ["O", "1c", 0.5, 0.5, 0], ["O", "4i", 0, 0.5, 0.2373], ["F", "1d", 0.5, 0.5, 0.5]], "relaxed_in": "r²SCAN+U (U = 1 eV on uranium)", "starting_structure": "a calculated one from the Alexandria database"}, "values": {"filled_shells": {"Rb 4p": {"electrons_per_atom": 5.9, "centre_eV": -9.28, "lower_mark_eV": -9.4, "upper_mark_eV": -8.5}, "U 6d": {"electrons_per_atom": 1.5, "centre_eV": -3.63, "lower_mark_eV": -5.7, "upper_mark_eV": -2.4}, "U 5f": {"electrons_per_atom": 2.5, "centre_eV": -1.42, "lower_mark_eV": -3.4, "upper_mark_eV": 0.0}, "O 2p": {"electrons_per_atom": 4.6, "centre_eV": -2.5, "lower_mark_eV": -4.1, "upper_mark_eV": -1.3}, "F 2p": {"electrons_per_atom": 5.4, "centre_eV": -4.88, "lower_mark_eV": -5.7, "upper_mark_eV": -3.8}}, "shares_within_0.3_eV_of_the_valence_band_top_percent": {"U 5f": 99, "the rest": 1}, "shares_within_0.3_eV_of_the_conduction_band_bottom_percent": {"U 5f": 93, "O 2p": 2, "U 6d": 1, "F 2p": 1, "the rest": 3}, "shares_of_the_highest_filled_state_percent": {"U 5f": 99}, "shares_of_the_lowest_empty_state_percent": {"U 5f": 93, "O 2p": 1, "U 6d": 1, "the rest": 4}}, "ground_state": {"method": "r²SCAN+U", "program": "dft", "energy_above_hull_meV_per_atom": 38, "magnetic_order": "antiferromagnetic"}, "notes_on_the_results": {"notes": ["The highest energy at which Rb 4p holds most of the states is −9.13 eV, and the next band begins 3.15 eV above that.", "The remaining notes are on the crystal's structure and ground state.", "The electrons with a U may settle in several states, and this is the lowest that a search found in this cell."]}, "run_times": {"this_property": ["r²SCAN+U single point with density of states (18 atoms, 48 k-points, 567-point k-mesh for the density of states, spin-polarised): 39 s on 16 vCPUs (Intel Xeon)."]}}